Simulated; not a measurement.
{"material": "amorphous Ge₉Se₉₁", "nominal_atomic_percent": {"Ge": 9.0, "Se": 91.0}, "how_its_cells_were_made": "A learned potential (a NEP) cooled 6 melts of about 100 atoms (starting temperature 1200 K) at 0.7 K/ps, under 0.3 GPa, and another, PET-MAD, annealed them. VASP, in r²SCAN+rVV10 without spin, then relaxed each glass's atoms and volume at 0 K. The melts were cooled under a load, which was chosen to bring six trial glasses near their measured densities. So fast a quench leaves more disorder than a real glass has, and the composition may really crystallise or unmix.", "cell": "Number 6 of 6. One cell's values scatter about the glass's.", "atoms_in_the_cell": {"Ge": 9, "Se": 91}, "structure": {"method": "A learned potential's quench, last relaxed in r²SCAN+rVV10 by our DFT code.", "cubic_cell_side_angstrom": 14.554, "positions_angstrom": {"Ge": [[2.95, 3.2, 10.17], [8.29, 13.9, 2.17], [0.12, 4.85, 9.8], [14.4, 13.98, 5.56], [12.35, 0.24, 8.35], [5.37, 8.59, 3.42], [4.32, 1.32, 12.92], [6.96, 11.86, 4.08], [12.74, 11.48, 3.52]], "Se": [[9.46, 9.84, 10.18], [5.83, 3.11, 6.86], [5.72, 1.0, 7.96], [0.86, 9.99, 9.18], [12.15, 2.13, 1.52], [11.38, 9.64, 4.15], [6.87, 4.48, 8.45], [6.21, 12.72, 2.0], [10.53, 13.22, 8.48], [6.36, 0.57, 13.89], [7.42, 6.74, 10.89], [3.54, 14.2, 9.88], [3.0, 9.86, 6.52], [2.04, 7.19, 12.77], [5.03, 3.66, 3.8], [4.82, 8.31, 7.01], [1.55, 12.66, 4.55], [0.26, 10.7, 4.37], [10.13, 13.32, 10.76], [12.5, 5.39, 10.48], [9.13, 2.52, 13.96], [4.22, 1.44, 3.77], [8.61, 3.44, 11.93], [13.73, 5.8, 2.54], [14.46, 2.1, 0.88], [11.84, 1.66, 6.5], [12.93, 6.87, 6.51], [4.01, 9.53, 11.77], [1.72, 6.62, 9.45], [0.45, 10.23, 11.45], [3.67, 4.88, 2.35], [7.7, 1.63, 2.51], [0.63, 5.44, 0.79], [0.68, 7.08, 5.76], [12.09, 7.31, 13.79], [3.72, 10.3, 3.12], [7.41, 9.52, 4.18], [6.05, 10.64, 11.76], [10.65, 10.35, 6.28], [13.41, 13.38, 12.87], [2.32, 13.71, 0.67], [13.44, 5.78, 12.76], [11.42, 3.32, 14.18], [6.83, 13.84, 11.93], [12.56, 10.34, 7.62], [0.53, 1.66, 5.08], [0.89, 0.32, 2.11], [8.76, 5.72, 4.39], [9.9, 8.31, 1.33], [7.18, 13.96, 7.12], [6.33, 11.66, 9.67], [10.44, 11.46, 0.57], [2.92, 14.08, 12.16], [14.31, 13.51, 7.88], [8.45, 0.44, 10.71], [5.61, 7.49, 1.32], [9.08, 12.92, 4.19], [2.75, 11.28, 8.29], [9.44, 7.52, 9.9], [1.47, 11.47, 0.4], [9.46, 6.37, 6.54], [14.3, 0.36, 11.36], [3.02, 2.45, 14.53], [9.16, 2.08, 4.3], [4.33, 7.21, 12.38], [6.56, 9.43, 0.34], [1.69, 7.62, 0.53], [3.22, 5.0, 8.6], [12.96, 11.42, 11.65], [5.03, 2.83, 11.24], [2.11, 1.27, 8.98], [0.48, 5.19, 4.46], [12.57, 1.55, 10.31], [2.83, 1.32, 5.65], [5.71, 12.42, 6.06], [10.61, 6.13, 0.77], [12.72, 11.49, 1.13], [1.16, 3.68, 11.62], [8.57, 8.77, 13.96], [9.78, 13.72, 0.32], [12.5, 3.88, 7.13], [0.23, 3.74, 7.68], [12.31, 13.63, 4.48], [7.97, 10.42, 8.46], [4.4, 4.4, 0.17], [12.63, 8.12, 8.45], [9.15, 4.49, 7.93], [3.41, 10.3, 0.69], [8.11, 5.68, 12.82], [4.52, 7.04, 5.09], [10.26, 4.05, 3.65]]}}, "density": {"method": "The volume that VASP's r²SCAN+rVV10 gave after the learned potential's quench.", "known_error": "It was about 4% under the measured density in 32 chalcogenide glasses and films.", "g_per_cm3": 4.22}, "thermal_conductivity": {"method": "Calculated by the harmonic theory of Allen and Feldman, in r²SCAN+rVV10 without spin, by our plane-wave PAW DFT code. That relaxed the cell's atoms again at its volume, to 0.003 eV/Å, and found its force constants by perturbation theory, at 300 eV and Γ. They were interpolated to 4×4×4 wavevectors, with the long-ranged forces of the Born charges. A mode's diffusivity sums its couplings to the others by the heat flux, and we gave that sum's delta function a Gaussian's standard deviation of 0.34 meV, which is four spacings of the lower half of the modes. The modes have Bose–Einstein statistics, and the structure is frozen at every temperature. Anharmonicity, the long free paths of sound waves, any electrons' heat and a film's interfaces are left out.", "known_error": "It usually reads low, and it failed its check on changes. For about 35 chalcogenide glasses and films at room temperature, it gave a median of about 0.75 of the measured value, and 0.6 to 1.15 for eight in ten. Most bulk selenides read about 0.7, as did Ge₂Sb₂Te₅, the best-measured film, while one laboratory's films and two Te-rich glasses mostly read high. It followed the changes among bulk Ge–Ga–Se glasses, but among like tellurides it did worse than assuming none. Other temperatures are unchecked, and many such glasses soften or crystallise below 600 K.", "at_300_k_w_per_m_k": 0.137, "along_x_y_and_z_at_300_k_w_per_m_k": [0.132, 0.141, 0.139], "by_temperature_w_per_m_k": {"100 K": 0.127, "150 K": 0.133, "200 K": 0.135, "250 K": 0.137, "300 K": 0.137, "400 K": 0.138, "500 K": 0.138, "600 K": 0.139}}, "dielectric_response": {"method": "Perturbation theory in r²SCAN+rVV10 by our DFT code, on one shifted k-point, with the ions' part from the harmonic modes at Γ. One soft mode can dominate that part in a cell.", "known_error": "These weren't checked against measurements, and defect levels in a quenched cell's gap can inflate them. In 99 chalcogenide cells the electronic constant was a median 6% above that of a method in VASP, and the static one 9%. In this cell, the program warned that the k-points may be too few for this response.", "electronic_dielectric_constant": 7.48, "static_dielectric_constant": 9.33, "mean_born_charges_e": {"Ge": 2.39, "Se": -0.24}}, "run_times": ["r²SCAN+rVV10 relaxation, perturbation theory with a field and Allen–Feldman sums in our DFT code (100 atoms): 1,255 s on 16 vCPUs (AMD EPYC)."]}